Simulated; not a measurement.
{"formula": "Na3AgNp3S8", "space_group": "R-3m", "property": "effective masses", "method": {"name": "r²SCAN without spin–orbit coupling or phonons, as the bare bands' conductivity masses, averaged over each edge's carriers at 300 K", "program": "The DFT code and BoltzTraP2 26.3.1", "known_error": "We have no test on magnets or on bands as narrow as its electrons', whose masses depend strongly on the functional, and whose real carriers often hop as small polarons."}, "notes": ["A carrier's mass is the harmonic mean over directions.", "The distance to the next band is the least at one k-point, among the states within 0.1 eV of the edge.", "The masses are averaged over magnetic domains.", "The moments are held in their order, which a real crystal may have lost at 300 K. Another order, even of nearly the same energy, can halve or double a heavy mass.", "In reality an actinide's 5f bands are much changed by spin–orbit coupling and by correlation, which are left out, so the figures for any edge that is made of them are only a rough guide.", "The remaining notes are on the crystal's structure and ground state.", "A partly filled 5f shell has several states in r²SCAN, and a calculation can end in one that is up to 0.1 eV per atom above the lowest, with another gap and another ranking of the magnetic orders.", "The ground state's moments on neptunium are the spins alone, without the orbital moments that spin–orbit coupling brings. The real moments on neptunium, and their order, may be quite different, or they may vanish.", "r²SCAN puts the filled 5f levels of neptunium too high and the empty ones too low, so the real gap may be much wider than r²SCAN's.", "r²SCAN can choose the wrong magnetic order, or give one to a crystal that really has none."], "caution": "Some of these results are doubtful; see the notes after them.", "values": {"electron_mass_mₑ": 14, "electron_masses_by_direction_mₑ": {"in the ab plane": 11, "along c": 33}, "electron_density_of_states_mass_mₑ": 9.2, "effective_density_of_conduction_states_at_300_K_per_cm3": 7.1e+20, "distance_to_the_next_conduction_band_of_its_spin_eV": 0.0, "hole_mass_mₑ": 1.2, "hole_masses_by_direction_mₑ": {"in the ab plane": 0.93, "along c": 2.2}, "hole_density_of_states_mass_mₑ": 2.4, "effective_density_of_valence_states_at_300_K_per_cm3": 9.2e+19, "distance_to_the_next_valence_band_of_its_spin_eV": 0.0}, "structure": {"cell": {"a": 7.921, "c": 19.792}, "sites": [["Na", "9d", 0.5, 0, 0.5], ["Ag", "3a", 0, 0, 0], ["Np", "9e", 0.5, 0, 0], ["S", "6c", 0, 0, 0.2545], ["S", "18h", 0.1589, 0.8411, 0.5918]], "relaxed_in": "r²SCAN", "starting_structure": "a calculated one from the Alexandria database"}, "ground_state": {"method": "r²SCAN", "program": "dft", "energy_above_hull_meV_per_atom": 69, "magnetic_order": "antiferromagnetic", "kind_of_order_is_decided_in_this_method": false}, "notes_on_the_results": {"notes": ["Two bands of one spin meet at the valence top, to within 5 meV.", "The gap of these bands, 0.47 eV, is well under HSE06's, 1.34, so their edges may be other states than the real ones, or have other shapes.", "The magnetic cell is twice as large as the crystal's primitive cell. That folds the bands, so the next band can be the same one, brought from another wavevector.", "The remaining notes are on the crystal's structure and ground state.", "The magnetic order is undecided, since the lowest states are too close to rank with confidence.", "The gap depends on the order: in r²SCAN and on the same k-points, another state, with a net moment of 3.0 μB per formula unit, has a gap that is 0.15 eV narrower.", "The ground state's band edges weren't searched for again with spin–orbit coupling, so its gap with that may be too wide."]}, "run_times": {"this_property": ["r²SCAN single point with band energies, 8 runs (30 atoms, 64 k-points, spin-polarised): from 6.8 min (bands at 28 k-points) to 21 min (bands at 262 k-points) on 16 vCPUs, summing to 1.8 h.", "BoltzTraP2, band interpolation and Boltzmann transport (30 atoms, 24 bands, 523 irreducible k-points): 14 s on 4 vCPUs (AMD EPYC).", "Together these used 29 vCPU-hours."]}}